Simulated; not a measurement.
{"material": "amorphous Zr₅₂Ge₄₈ oxide", "family": "optical oxide films and glasses", "design": {"base": "Zr", "second": "Ge", "second_percent": 48, "third": null, "third_percent": 0, "fourth": null, "fourth_percent": 0}, "nominal_atomic_percent": {"Ge": 16.0, "O": 66.67, "Zr": 17.33}, "method": "The learned potential PET-MAD-S 1.6 cooled 6 melts of about 100 atoms (starting temperature 3400 to 4100 K) at 75 to 91 K/ps, with its pressure corrected to DFT's, to 45% of their starting temperature, and then to 300 K in a few ps. r²SCAN+rVV10 then relaxed each glass's atoms and volume at 0 K. Springs kept the hot anions from pairing. So fast a quench leaves more disorder than a real glass has, and the composition may really crystallise or unmix. VASP then calculated the cells in r²SCAN+rVV10 at one k-point, without spin. A cell counts as relaxed if no force is over 0.15 eV/Å. A learned potential proposes how the ions follow a strain or a field, and directions in which it slides are pinned. That can leave one cell's modulus a fifth too high. The moduli are Voigt's averages, an upper bound. Neighbours are counted within 1.32 times the cation's usual distance to its three nearest anions, and their means are over the cations. The mean bond length averages each kind of bond's median. The formation energy is from the elements' crystals and molecules, whose runs had their own cutoff and k-meshes, with no correction. The electrons' responses are plain r²SCAN's. The spectrum is of independent electrons on a finer mesh, with the empty bands raised by HSE06's shift. Tauc's line is fitted where α is 30,000 to 200,000 per cm, and no gap is given where it ends well below the cells' lowest transitions. The index is at 633 nm, from ε∞ in a finite field, with that spectrum's dispersion.", "check_against_measurements": {"summary": "Against measurements on dense films and bulk glasses of oxides and oxynitrides, this method's mean error, and its root-mean-square error in a change, were: density 1% low and 5% (45 cases); Young's modulus 18% low and 21% (29 cases); index 1% high and 3% (34 cases); dielectric constant κ 3% low and 37% (76 cases); Tauc gap 13% low and 23% (31 cases, and 1 with no value). Over amorphous materials of all sorts, they were 1% high and 2% for 50 bond lengths, and 1% high and 13% for 53 coordination numbers. No formation energy or thermal conductivity was compared.", "properties": {"density": {"bar": "met", "least_change_taken_as_resolved": "12%"}, "Young's modulus": {"bar": "missed, with an error in a change of 21% (23% among films), against a bar of 11% and 64% for predicting no change", "least_change_taken_as_resolved": "26%"}, "refractive index": {"bar": "missed, with an error in a change of 4.1% among films, against a bar of 3.5% and 19% for predicting no change", "least_change_taken_as_resolved": "7%"}, "dielectric constant κ": {"bar": "missed, with an error in a change of 37% (45% among films), against a bar of 15% and 90% for predicting no change", "least_change_taken_as_resolved": "57%"}, "Tauc gap": {"bar": "missed, with an error in a change of 23%, against a bar of 9% and 39% for predicting no change", "least_change_taken_as_resolved": "26%"}, "mean bond length": {"bar": "missed, with an error in a change of 2.7% among films, against a bar of 2% and 22% for predicting no change", "least_change_taken_as_resolved": "4%"}, "mean coordination number": {"bar": "missed, with an error in a change of 13% (15% among films), against a bar of 10% and 69% for predicting no change", "least_change_taken_as_resolved": "17%"}}}, "known_limit": "In the comparison with measurements, five of nine films with much La or Zr had a calculated κ of 1.6 to 1.8 times the measured one, though two of LaLuO₃ had a third too little. So a rise in κ that comes from adding either may not be real.", "density_g_per_cm3": {"mean": 4.841, "standard_error": 0.061, "cells": 6}, "youngs_modulus_gpa": {"mean": 98.538, "standard_error": 6.663, "cells": 5}, "refractive_index": {"mean": 1.95, "standard_error": 0.01, "cells": 4}, "static_dielectric_constant": {"mean": 13.243, "standard_error": 0.429, "cells": 4}, "tauc_gap_ev": {"mean": 5.312, "standard_error": 0.048, "cells": 4}, "mean_coordination": {"mean": 5.47, "standard_error": 0.076, "cells": 6}, "mean_bond_length_angstrom": {"mean": 1.992, "standard_error": 0.005, "cells": 6}, "formation_energy_ev_per_atom": {"mean": -2.718, "standard_error": 0.006, "cells": 6}, "reuss_lower_bound_on_youngs_modulus_gpa": 87.634, "neighbours": {"Ge": {"O": {"number": 4.542, "median_distance_angstrom": 1.786}}, "O": {"Ge": {"number": 1.09, "median_distance_angstrom": 1.786}, "Zr": {"number": 1.645, "median_distance_angstrom": 2.129}}, "Zr": {"O": {"number": 6.327, "median_distance_angstrom": 2.129}}}, "spectrum": {"note": "Near and below the gap it includes the defect states that so fast a quench leaves.", "photon_energy_ev": [4.3, 4.8, 5.3, 5.8, 6.3, 6.8, 7.3, 7.8, 8.3], "epsilon_2": [0.0, 0.002, 0.043, 0.327, 1.192, 2.565, 3.739, 4.303, 4.403]}, "notes_on_the_results": {"remarks": ["Cell 5 gave no elastic constants. They came out unstable, which this method's noise can cause.", "HSE06's highest filled and lowest empty levels at Γ, which may be a defect's, lie 5.12, 4.82, 5.11, 5.06 eV apart in the cells. It puts the six levels on each side of the gap 1.20 eV further apart, on average, than r²SCAN does.", "Tauc's line is fitted to the cells' mean r²SCAN spectrum of independent electrons, raised by that much, where α is 30,000 to 200,000 cm⁻¹. α first reaches 10,000 cm⁻¹ at 5.45 eV and 100,000 cm⁻¹ at 6.15 eV.", "The cells' own indices are 1.933, 1.973, 1.933, 1.962, and those cells' mean density is 4.759 g/cm³."]}, "run_times": ["melt and quench on the learned potential PET-MAD-S 1.6 (with VASP's single points, to correct its pressure), 6 runs (99 to 102 atoms): 4,159 to 13,080 s each on 4 vCPUs (AMD EPYC, Intel Xeon).", "r²SCAN+rVV10 relaxation in VASP, 6 runs (99 to 102 atoms): 608 to 2,690 s each on 16 vCPUs (AMD EPYC).", "r²SCAN response to a field in VASP, 4 runs (99 to 102 atoms): 1,537 to 2,656 s each on 16 vCPUs (AMD EPYC, Intel Xeon).", "r²SCAN+rVV10 force constants in VASP, 4 runs (99 to 102 atoms): 868 to 1,344 s each on 16 vCPUs (AMD EPYC, Intel Xeon).", "r²SCAN+rVV10 elastic constants in VASP, 5 runs (99 to 102 atoms): 1,172 to 6,658 s each on 16 vCPUs (AMD EPYC).", "HSE06 levels in VASP, 4 runs (99 to 102 atoms): 183 to 361 s each on 16 vCPUs (AMD EPYC, Intel Xeon).", "r²SCAN optical spectrum in VASP, 4 runs (99 to 102 atoms): 819 to 1,530 s each on 16 vCPUs (AMD EPYC).", "r²SCAN+rVV10 elastic constants in VASP, with no result: 1,915 s on 16 vCPUs (AMD EPYC)."]}